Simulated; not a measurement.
{"formula": "LiSmO2", "space_group": "P2_1/c", "property": "elastic stiffness", "method": {"name": "r²SCAN, from the stresses under strains of about 1% with the atoms relaxed, at 0 K", "program": "our DFT code", "known_error": "In our tests of r²SCAN on semiconductors and insulators without moments, the bulk modulus was typically 6% from the measured one (167 crystals), and the shear modulus 4%, mostly too high (57)."}, "notes": ["The constants are the independent ones, in Voigt's notation, with x along a and y in the plane of a and b.", "The first three moduli are a polycrystal's, as Hill's means of Reuss's and Voigt's bounds, and they give the sound speeds and the Debye temperature. The hydrostatic bulk modulus is a single crystal's, in the limit of zero pressure. The minimum conductivity is Cahill's estimate of what vibrations alone would carry in the same solid fully disordered, at high temperature, and isn't the crystal's.", "An elastically stable crystal can still have unstable vibrations.", "With 4f held in the core, any softening from those electrons' order or their response to a strain is left out. In our tests on 19 such crystals of trivalent lanthanides, eight of them elements, the bulk modulus was typically 4% from the measured one.", "The remaining notes are on the crystal's structure and ground state.", "Sm is calculated as trivalent, with its 4f electrons held in the core, so their moment and levels are left out. Its PAW file is pslibrary's, regenerated with an added f projector that was set by agreement with VASP.", "Sm's empty 4f level may really lie below the conduction band, and narrow the gap.", "The gap in r²SCAN is usually too narrow, unless a real 4f level lies inside it."], "caution": "The crystal's structure or ground state is in some doubt; see the notes after the results.", "values": {"bulk_modulus_GPa": 121, "shear_modulus_GPa": 67.9, "young_modulus_GPa": 172, "poisson_ratio": 0.26, "elastically_stable": true, "elastic_constants_GPa": {"C11": 243, "C12": 90.2, "C13": 53.0, "C22": 284, "C23": 86.5, "C33": 158, "C44": 49.4, "C55": 74.7, "C66": 85.1, "C15": 29.3, "C25": -9.7, "C35": -27.2, "C46": 1.4}, "density_g_per_cm3": 6.66, "hydrostatic_bulk_modulus_GPa": 115, "bulk_modulus_bounds_GPa": [115, 127], "shear_modulus_bounds_GPa": [63.6, 72.2], "universal_anisotropy_index": 0.78, "bulk_over_shear_modulus": 1.78, "young_moduli_along_x_y_z_GPa": [190, 220, 118], "linear_compressibilities_along_x_y_z_per_TPa": [2.44, 1.26, 4.98], "longitudinal_sound_speed_km_per_s": 5.64, "transverse_sound_speed_km_per_s": 3.19, "mean_sound_speed_km_per_s": 3.55, "debye_temperature_K": 464, "minimum_lattice_thermal_conductivity_W_per_m_K": 1.3}, "measured": ["Measured: density 6.64 g/cm³ (δ, powder, from unit cell)."], "structure": {"cell": {"a": 5.686, "b": 5.995, "c": 5.675, "beta": 102.68}, "sites": [["Li", "4e", 0.1629, 0.1394, 0.1775], ["Sm", "4e", 0.2985, 0.5699, 0.1959], ["O", "4e", 0.072, 0.6331, 0.7956], ["O", "4e", 0.4143, 0.2387, 0.9835]], "relaxed_in": "r²SCAN", "starting_structure": "a calculated one from the Materials Project"}, "ground_state": {"method": "r²SCAN", "program": "our DFT code", "energy_above_hull_meV_per_atom": 0, "magnetic_order_without_4f_moments": "none"}, "notes_on_the_results": {"notes": ["The remaining notes are on the crystal's structure and ground state.", "Only estimates put some other structures of this formula higher, so one may still be lower. They rest partly on a stored DFT result in VASP's r²SCAN, shifted by a fit to the scale of our DFT code's r²SCAN, and partly on a structure that a learned potential relaxed, and DFT didn't."]}, "run_times": {"this_property": ["Our DFT code, r²SCAN relaxation in a fixed cell for the elastic constants, 5 runs (16 atoms, 96 k-points): from 8 s to 14 s (both of those: 5 steps) on 16 vCPUs, summing to 53 s.", "Our DFT code, r²SCAN relaxation in a fixed cell for the elastic constants, 4 runs (16 atoms, 96 k-points): from 16 s (4 steps) to 65 s (5 steps) on 4 vCPUs, summing to 2.7 min.", "Together these used 25 vCPU-minutes."]}}